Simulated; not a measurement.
{"formula": "NaCaGdF6", "space_group": "P3", "property": "magnetic ground state among collinear orders", "method": {"name": "r²SCAN", "program": "dft", "known_error": "On compounds whose moments are Gd's in our tests, it told rightly whether a magnet has a net moment or is an antiferromagnet in 74 of 88, and gave a net moment to 14 of the 68 antiferromagnets. Its competing phases and elements may have used any of our builds. Put on one zero, their energies agreed within 0.13 meV per atom in nine of ten, but about one magnetic run in fifty ended in another state."}, "notes": ["The moments are spins alone, and a site's is that within a sphere whose radius is about 0.4 of its atom's shortest bond.", "The gap of a halide in r²SCAN is typically 25 to 35% too narrow, by our tests."], "caution": "Some of these results are doubtful; see the notes after them.", "values": {"magnetic_order": "antiferromagnetic", "kind_of_order_is_decided_in_this_method": false, "net_moment_μB_per_formula_unit": 0.0, "site_moments_μB": {"Gd": [6.88, -6.88]}, "list_of_orders": [{"order": "the ground state's order (spins opposed in all of the Gd–Gd pairs at 3.60 Å and none at 5.99 Å)", "energy_meV_per_magnetic_atom": -0.3}, {"order": "spins opposed in all of the Gd–Gd pairs at 3.60 Å and 2/3 at 5.99 Å", "energy_meV_per_magnetic_atom": -0.3}, {"order": "spins opposed in half of the Gd–Gd pairs at 3.60 Å and 2/3 at 5.99 Å", "energy_meV_per_magnetic_atom": -0.2}, {"order": "spins opposed in none of the Gd–Gd pairs at 3.60 Å and 2/3 at 5.99 Å", "energy_meV_per_magnetic_atom": 0.0}, {"order": "parallel spins", "energy_meV_per_magnetic_atom": 0}]}, "structure": {"cell": {"a": 5.986, "c": 3.598}, "sites": [["Na", "1a", 0, 0, 0], ["Ca", "1b", "1/3", "2/3", 0.2333], ["Gd", "1c", "2/3", "1/3", 0.7201], ["F", "3d", 0.0761, 0.6914, 0.7291], ["F", "3d", 0.3955, 0.0895, 0.2226]], "relaxed_in": "r²SCAN", "starting_structure": "a calculated one, made by putting other elements into a structure from the Materials Project or the Crystallography Open Database and relaxing it with the learned potential PET-OMat"}, "ground_state": {"method": "r²SCAN", "program": "dft", "energy_above_hull_meV_per_atom": 0}, "notes_on_the_results": {"notes": ["By their coarse meshes of k-points, the list's energies can be several meV off.", "The lowest orders that were compared lie within 1 meV per magnetic atom of each other, so in this method the crystal would order only below about 10 K, if at all, unless other pairs of spins couple more strongly.", "The magnetic order is undecided, since the lowest states are too close to rank with confidence. One of them has a net moment of 7.0 μB per formula unit, and the values are for another. Spins are opposed in all of the Gd–Gd pairs at 3.60 Å. The spins form alternating (001) layers, 3.6 Å apart.", "This is the lowest state found from six collinear starts. The list's distances and energies, per Gd, are from rougher runs with fewer k-points, on the structure relaxed from parallel spins. With the full k-points, and relaxed only where that promised a gain, this state lies 0.3 meV per Gd below parallel spins. Relaxing this order promised next to no gain, so its structure is the one to which the parallel start relaxed. The gap depends on the order: in r²SCAN and on the same k-points, another state, with a net moment of 7.0 μB per formula unit, has a gap that is 0.12 eV narrower."]}}